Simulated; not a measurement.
{"formula": "Li3BS3", "space_group": "Pnma", "property": "point defect", "of": {"defect": "F on S's site", "site": ["S", "4c", 0.2976, 0.25, 0.1584]}, "method": {"name": "r²SCAN supercell at one k-point, searched from several starting structures in PBEsol, corrected for its size, and set against HSE06's band edges", "program": "VASP 6.6.1, with our DFT code for the band edges and the permittivity, and pydefect 0.10.1 for the correction"}, "notes": ["Charges from +1 to −1 were calculated, in a supercell of 56 atoms whose images lie 10.2 Å apart. There, at one mean-value k-point, away from Γ, VASP relaxed twelve defect structures with PBEsol, and then, with r²SCAN, the best at each charge that the defect held. A relaxation stops, often at its first step in the second functional, once it is predicted to gain under 4 meV more in the first or 8 meV in the second, and that gain is counted. One that runs out of steps may have up to 50 meV left. The size correction (after Kumagai and Oba) uses a static permittivity of 5.4 to 7.3 by axis. Of two sites it is on the one that is lowest at a charge of +1, by 0.08 eV in PBEsol. Its other charges were started only there, and on another site its levels may differ.", "The remaining notes are on the crystal's structure and ground state.", "The gap in r²SCAN is typically 20 to 30% too narrow, by our tests."], "caution": "Some of these results are doubtful; see the notes after them.", "structure": {"cell": {"a": 8.117, "b": 10.099, "c": 6.164}, "sites": [["Li", "4c", 0.0045, 0.25, 0.0479], ["Li", "8d", 0.17, 0.5095, 0.6039], ["B", "4c", 0.3809, 0.25, 0.8824], ["S", "4c", 0.2976, 0.25, 0.1584], ["S", "8d", 0.078, 0.5939, 0.2417]], "relaxed_in": "r²SCAN", "starting_structure": "a measured one from the Crystallography Open Database"}, "values": {"host_band_gap_eV": 4.13, "stable_charges": [1, 0, -1], "transition_levels": [{"charges": "+1/0", "above_valence_band_eV": 2.71, "below_conduction_band_eV": 1.43, "kind": "electron localised at the defect"}, {"charges": "0/-1", "above_valence_band_eV": null, "below_conduction_band_eV": null}], "formation_energy_with_fermi_level_at_valence_band_top_eV": {"+1": -0.39, "0": 2.32, "-1": 5.92}, "formation_energy_with_fermi_level_in_mid_gap_eV": 1.68, "growth_for_these_energies": {"favours_the_defect": "most", "chemical_potentials_from_elements_at_0_K_eV": {"F": -4.47, "S": -0.79}, "in_equilibrium_with": ["solid Li₂S from the Materials Project", "solid LiF from the Materials Project", "solid Li₄B₉S₉ (structure by analogy)"]}, "unpaired_electrons": {"+1": 0, "0": 1, "-1": 0}, "capture_of_a_carrier": {"charge_before": 0, "captures": "hole", "zero_phonon_line_eV": 2.71, "relaxation_energy_eV": 1.92, "mean_phonon_energy_meV": 61, "huang_rhys_factor": null, "classical_barrier_to_nonradiative_capture_eV": 0.08, "emission_peak_if_radiative_eV": null, "emission_width_at_300_K_eV": null}}, "ground_state": {"method": "r²SCAN", "program": "our DFT code", "energy_above_hull_meV_per_atom": 0, "magnetic_order": "none"}, "notes_on_the_results": {"notes": ["Aligned by the mean electrostatic potential, HSE06's valence-band top lies 0.46 eV below r²SCAN's, and its conduction-band bottom 0.18 eV above r²SCAN's, whose gap is 3.49 eV with the supercell's settings. Unless it is said below, a deep level stays put while those edges move, so its depth changes by that edge's shift.", "At the level (+1/0) the electron is localised on a single B (one with 1 F and 2 S neighbours). Its energy is taken from the orbital that it fills, in the distorted cell with that orbital empty, since r²SCAN would spread it out, and moves with the conduction-band bottom from r²SCAN to HSE06. The level (0/−1) isn't settled, since if the localised electron comes out too deep, it comes out too near the conduction band. The crossing (+1/−1) doesn't depend on that, and lies 3.15 eV above the valence-band top.", "At a charge of +1, it has 1 B at 1.40 Å and 1 Li at 2.00 Å, where S had 1 B at 1.83 Å and 4 Li at 2.47 Å (of which 3 Li are now 3.24 to 3.48 Å away), and lies 0.8 Å off the site, and 2 Li atoms have moved 0.9 Å away from the defect's site. At a charge of −1, it has 4 Li at 1.86 to 1.95 Å, where S had 1 B at 1.83 Å and 4 Li at 2.47 Å (of which 1 Li is now 3.82 Å away and 1 B is now 3.15 Å away), and lies 1.5 Å off the site, and one Li atom has moved 1.0 Å towards the defect's site. At a charge of 0 the defect has the localised electron. 46% of its orbital is on one B, with 29% in all on two S, 10% on one F and 6% on one Li nearby. The B's bond to F, of 1.40 Å, lengthens by 0.09 Å, and its 2 bonds to S, of 1.80 Å, lengthen by 0.08 Å. The B moves 0.28 Å out of the plane of those three.", "At a charge of 0 the defect can capture a hole from the valence-band top, which frees 2.71 eV. The atoms then move, by 7.1 amu^½ Å in mass-weighted distance, and give 1.92 eV to phonons, so the emission peaks at 0.78 eV. Of that relaxation, 0.30 eV is the correction for the cell's size, mostly for the ions' polarisation beyond it. The motion and its forces are only those within the cell. By the forces that set off that motion, the phonons' mean energy is 61 meV, and so the Huang–Rhys factor is 31. That makes the band 0.81 eV wide at half its height in the cold, and 0.89 eV at 300 K. The two states' parabolas cross 0.08 eV up, which is the classical barrier to capture without light. Any error in HSE06's gap passes into these energies. Stiff modes rule the phonons' mean energy, and far softer ones the atoms' motion, so that Huang–Rhys factor can't be trusted. By these energies so much of what the capture frees goes to phonons that it would hardly give light, so its peak and width are only for information. The hole is taken from its band's edge, though by this method it first traps itself in this crystal, by 0.45 eV, which would lower the zero-phonon line by as much. In our tests in GaN, this method's emission peaks were 0.15 to 0.9 eV too low.", "By this method an electron also traps itself in the perfect crystal, by 0.31 eV, so no more than the rest of its depth binds it to the defect.", "These numbers aren't settled, and are only for information. Counted from the valence-band top, the runs put the level (0/−1) at 3.60 eV.", "F₂ is taken as no richer than at 1000 K and 1 bar, and all else is at 0 K. With the Fermi level less than 0.39 eV above the valence-band top its energy is below zero, so it would form until it had pushed the Fermi level back.", "Only the nearest neighbours are listed, so longer bonds may be left out. HSE06 often makes so wide a gap too narrow, by a few tenths of an eV or, in the widest, by over 2 eV, so levels may lie further from one edge or both than is given, and one just inside the true gap may be missed. The edges' error also passes into the formation energies of charged states, and of those with a shallow or localised carrier.", "The remaining notes are on the crystal's structure and ground state.", "Only estimates put some other structures of this formula higher, so one may still be lower. They rest partly on a stored DFT result in ABINIT's r²SCAN, shifted by a fit to the scale of our DFT code's r²SCAN, and partly on a structure that a learned potential relaxed, and DFT didn't."], "on_the_method": {"known_error": "Twenty donors' levels were 0.15 eV from measured ones on average, but the seven deeper than 0.1 eV were 0.4 off and the worst 1.4; formation energies were 0.5 eV off for Schottky and Frenkel pairs, nearly all in halides, and a like calculation of neutral oxygen vacancies was 0.8 eV off."}}, "run_times": {"this_property": ["Our DFT code, r²SCAN single point (28 atoms, 24 k-points): 9 s on 4 vCPUs (AMD EPYC).", "Our DFT code, HSE06 single point with band energies (28 atoms, 12 k-points, bands at 4 k-points): 93 s on 16 vCPUs (AMD EPYC).", "Our DFT code, r²SCAN single point with band energies (28 atoms, 54 k-points, bands at 4 k-points): 5 s on 16 vCPUs (AMD EPYC).", "Our DFT code, r²SCAN DFPT Γ-point phonons, permittivity and Born charges with their ground state (28 atoms, 24 k-points, further k-points of its own for the field's response): 48 s on 16 vCPUs (AMD EPYC).", "pydefect, finite-size charge corrections, 15 runs: 2 to 8 s each on 4 vCPUs (AMD EPYC), summing to 69 s.", "Its runs, timed or not, include those on the perfect crystal, and any on an element, but not those behind its hull of competing phases."]}}